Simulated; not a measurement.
{"material": "Mo(110) on Ti-ended Ti₅Si₃(0001) (Mn₅Si₃ structure)", "family": "metal films on silicides and a germanide", "design": {"metal": "Mo(110)", "substrate": "Ti5Si3(0001):Ti"}, "interface": "Mo(110) on Ti-ended Ti₅Si₃(0001) (Mn₅Si₃ structure)", "metal_structure": "bcc", "model": "A clean film on a clean face, at 0 K. It is strained to a common cell with at least six of its atoms to a layer, and never to a smaller one or a multiple of that, even where the two lattices match, so it usually meets the face at many different sites. The work of adhesion is the work to part them, or twice the metal's surface energy if that is less. The contact angle follows from it by the Young–Dupré equation.", "method": "r²SCAN+rVV10 with PAW at 450 eV, in the DFT code. The learned potential PET-MAD searched for the face's reconstruction and the film's placing, and DFT relaxed the lowest that it found, with the ceramic's lower half held and the film's outer layers rigid. There is no dipole correction. Each material's crystal and surface energy, and an insulator's band edges, were calculated once beforehand, and aren't among this design's timed runs.", "check_against_measurements": {"summary": "No measurement of wetting was found for these crystals, so the values are unchecked. On insulating oxides and halides, the same method's changes were 0.73 J/m² off, against 0.84 for predicting none.", "properties": {}}, "warnings": ["This face's ending names its highest atoms, or an ionic crystal's highest cation, which needn't make up its whole outer plane."], "caution": "Some of these results are doubtful; see the notes after them.", "work_of_adhesion_J_per_m2": 3.77, "work_to_part_J_per_m2": 3.77, "work_to_part_before_sides_relax_J_per_m2": 4.81, "work_to_part_by_PET_MAD_J_per_m2": 3.35, "given_back_as_sides_relax_J_per_m2": {"film": 0.66, "ceramic": 0.38}, "contact_angle_degrees": 83, "metal_surface_energy_J_per_m2": 3.37, "ceramic_surface_energy_mean_of_both_faces_J_per_m2": 2.35, "first_layer_above_highest_ceramic_atom_angstrom": 1.71, "first_layer_to_nearest_ceramic_atom": {"Mo–Ti": {"least_angstrom": 2.23, "mean_angstrom": 2.68, "film_atoms": 15, "film_atoms_near_the_least": 5, "near_means_within_angstrom": 0.35}, "Mo–Si": {"least_angstrom": 2.72, "mean_angstrom": 3.1, "film_atoms": 15, "film_atoms_near_the_least": 9, "near_means_within_angstrom": 0.35}}, "in_the_top_angstrom_of_a_cell_of_the_bare_face": "2 Ti", "area_angstrom2": 95.7, "film_principal_strains": [-0.0348, -0.0543], "angle_as_laid_between_film_shortest_in_plane_bond_and_face_shortest_repeat_degrees": 19.1, "k_mesh": [4, 2, 1], "crystals": ["Ti₅Si₃ is indexed in P63/mcm, with a = 7.432 Å, c = 5.100 Å, as DFT relaxed it. It started from the Crystallography Open Database's entry 1541130, which PET-MAD relaxed first."], "structure_relaxed_by_PET_MAD": {"cell_angstrom": [[-3.716, 6.436, 0.0], [-11.148, -6.436, 0.0], [0.0, 0.0, 28.56]], "elements": ["Ti", "Ti", "Ti", "Ti", "Ti", "Ti", "Si", "Si", "Si", "Si", "Si", "Si", "Ti", "Ti", "Ti", "Ti", "Ti", "Ti", "Ti", "Ti", "Ti", "Ti", "Si", "Si", "Si", "Si", "Si", "Si", "Ti", "Ti", "Ti", "Ti", "Ti", "Ti", "Ti", "Ti", "Ti", "Ti", "Si", "Si", "Si", "Si", "Si", "Si", "Ti", "Ti", "Ti", "Ti", "Ti", "Ti", "Ti", "Ti", "Ti", "Ti", "Si", "Si", "Si", "Si", "Si", "Si", "Ti", "Ti", "Ti", "Ti", "Mo", "Mo", "Mo", "Mo", "Mo", "Mo", "Mo", "Mo", "Mo", "Mo", "Mo", "Mo", "Mo", "Mo", "Mo", "Mo", "Mo", "Mo", "Mo", "Mo", "Mo", "Mo", "Mo", "Mo", "Mo", "Mo", "Mo", "Mo", "Mo", "Mo", "Mo", "Mo", "Mo", "Mo", "Mo", "Mo", "Mo", "Mo", "Mo", "Mo", "Mo", "Mo", "Mo", "Mo", "Mo", "Mo", "Mo", "Mo", "Mo", "Mo", "Mo", "Mo", "Mo", "Mo", "Mo", "Mo", "Mo", "Mo", "Mo", "Mo"], "positions_angstrom": [[-5.559, 0.001, 5.673], [-12.991, 0.001, 5.673], [-4.653, 4.814, 5.672], [-8.369, -1.622, 5.672], [-12.084, -4.812, 5.672], [-8.368, 1.624, 5.672], [-2.872, 0.001, 5.5], [-10.304, 0.001, 5.5], [-5.994, 2.489, 5.5], [-9.71, -3.947, 5.5], [-13.426, -2.487, 5.503], [-5.994, -2.487, 5.503], [-3.716, 2.146, 6.614], [-11.147, 2.146, 6.614], [-3.714, -2.144, 6.614], [-11.146, -2.144, 6.614], [-1.835, 0.001, 8.087], [-9.267, 0.001, 8.087], [-6.514, 1.591, 8.088], [-10.23, -4.845, 8.088], [-13.945, -1.59, 8.089], [-6.513, -1.59, 8.089], [-4.486, 0.0, 8.052], [-11.918, 0.0, 8.052], [-5.188, 3.886, 8.053], [-8.904, -2.55, 8.053], [-12.62, -3.885, 8.052], [-8.904, 2.551, 8.052], [-3.716, -2.145, 9.327], [-11.148, -2.145, 9.327], [-3.716, 2.145, 9.327], [-7.432, -4.291, 9.327], [-5.623, 0.022, 10.605], [-13.015, -0.034, 10.544], [-4.614, 4.814, 10.57], [-8.362, -1.575, 10.61], [-0.878, 1.53, 10.524], [-8.374, 1.624, 10.619], [-2.895, -0.012, 10.56], [-10.364, 0.022, 10.67], [-5.992, 2.555, 10.696], [-9.687, -3.932, 10.551], [-2.217, 3.834, 10.624], [-5.984, -2.504, 10.682], [-3.77, 1.955, 11.929], [-11.271, 2.26, 11.928], [-3.762, -1.958, 11.95], [-10.979, -2.189, 11.91], [-1.757, -0.014, 13.31], [-9.218, 0.023, 13.24], [-6.546, 1.632, 13.314], [-10.193, -4.825, 13.245], [-2.804, 4.846, 13.005], [-6.524, -1.58, 13.5], [-4.514, 0.096, 13.909], [-11.965, -0.059, 13.002], [-5.132, 3.883, 13.097], [-8.938, -2.541, 13.804], [-1.402, 2.497, 12.873], [-8.937, 2.584, 13.124], [-7.302, 4.231, 14.336], [-11.452, -2.198, 14.397], [-3.391, 2.364, 14.339], [-11.147, 1.898, 14.353], [-8.793, 5.152, 16.272], [-6.737, 3.354, 16.432], [-8.53, 8.098, 16.317], [-10.984, 3.808, 16.214], [-8.881, 2.148, 15.785], [-10.719, 6.816, 15.95], [-13.264, 2.585, 16.138], [-11.276, 0.693, 16.385], [-12.913, 5.54, 16.033], [-15.533, 1.426, 15.921], [-13.543, -0.32, 15.389], [-15.193, 4.372, 16.636], [-6.564, 6.481, 16.1], [-15.771, -1.675, 15.8], [-17.432, 3.232, 16.41], [-8.625, 6.674, 18.524], [-6.635, 4.982, 18.529], [-4.652, 3.284, 18.561], [-10.859, 5.386, 18.448], [-8.88, 3.641, 18.522], [-6.902, 1.93, 18.534], [-13.033, 4.084, 18.55], [-11.095, 2.38, 18.492], [-9.079, 0.672, 18.42], [-15.296, 2.756, 18.584], [-13.369, 1.078, 18.438], [-11.314, -0.59, 18.644], [-17.533, 1.526, 18.514], [-15.562, -0.184, 18.306], [-13.61, -1.851, 18.567], [-8.742, 5.169, 20.837], [-6.76, 3.452, 20.837], [-8.494, 8.172, 20.837], [-10.972, 3.882, 20.837], [-8.99, 2.165, 20.837], [-10.724, 6.885, 20.837], [-13.201, 2.594, 20.837], [-11.219, 0.878, 20.837], [-12.954, 5.598, 20.837], [-15.431, 1.307, 20.837], [-13.449, -0.409, 20.837], [-15.183, 4.311, 20.837], [-6.513, 6.456, 20.837], [-15.678, -1.696, 20.837], [-17.413, 3.023, 20.837], [-8.618, 6.67, 23.06], [-6.636, 4.954, 23.06], [-4.655, 3.238, 23.06], [-10.848, 5.383, 23.06], [-8.866, 3.667, 23.06], [-6.884, 1.951, 23.06], [-13.077, 4.096, 23.06], [-11.096, 2.38, 23.06], [-9.114, 0.663, 23.06], [-15.307, 2.809, 23.06], [-13.325, 1.092, 23.06], [-11.343, -0.624, 23.06], [-17.536, 1.522, 23.06], [-15.555, -0.195, 23.06], [-13.573, -1.911, 23.06]]}, "structure_relaxed_by_DFT": {"cell_angstrom": [[-3.716, 6.436, 0.0], [-11.148, -6.436, 0.0], [0.0, 0.0, 28.56]], "elements": ["Ti", "Ti", "Ti", "Ti", "Ti", "Ti", "Si", "Si", "Si", "Si", "Si", "Si", "Ti", "Ti", "Ti", "Ti", "Ti", "Ti", "Ti", "Ti", "Ti", "Ti", "Si", "Si", "Si", "Si", "Si", "Si", "Ti", "Ti", "Ti", "Ti", "Ti", "Ti", "Ti", "Ti", "Ti", "Ti", "Si", "Si", "Si", "Si", "Si", "Si", "Ti", "Ti", "Ti", "Ti", "Ti", "Ti", "Ti", "Ti", "Ti", "Ti", "Si", "Si", "Si", "Si", "Si", "Si", "Ti", "Ti", "Ti", "Ti", "Mo", "Mo", "Mo", "Mo", "Mo", "Mo", "Mo", "Mo", "Mo", "Mo", "Mo", "Mo", "Mo", "Mo", "Mo", "Mo", "Mo", "Mo", "Mo", "Mo", "Mo", "Mo", "Mo", "Mo", "Mo", "Mo", "Mo", "Mo", "Mo", "Mo", "Mo", "Mo", "Mo", "Mo", "Mo", "Mo", "Mo", "Mo", "Mo", "Mo", "Mo", "Mo", "Mo", "Mo", "Mo", "Mo", "Mo", "Mo", "Mo", "Mo", "Mo", "Mo", "Mo", "Mo", "Mo", "Mo", "Mo", "Mo", "Mo", "Mo"], "positions_angstrom": [[-5.559, 0.001, 5.673], [-12.991, 0.001, 5.673], [-4.653, 4.814, 5.672], [-8.369, -1.622, 5.672], [-12.084, -4.812, 5.672], [-8.368, 1.624, 5.672], [-2.872, 0.001, 5.5], [-10.304, 0.001, 5.5], [-5.994, 2.489, 5.5], [-9.71, -3.947, 5.5], [-13.426, -2.487, 5.503], [-5.994, -2.487, 5.503], [-3.716, 2.146, 6.614], [-11.147, 2.146, 6.614], [-3.714, -2.144, 6.614], [-11.146, -2.144, 6.614], [-1.835, 0.001, 8.087], [-9.267, 0.001, 8.087], [-6.514, 1.591, 8.088], [-10.23, -4.845, 8.088], [-13.945, -1.59, 8.089], [-6.513, -1.59, 8.089], [-4.486, 0.0, 8.052], [-11.918, 0.0, 8.052], [-5.188, 3.886, 8.053], [-8.904, -2.55, 8.053], [-12.62, -3.885, 8.052], [-8.904, 2.551, 8.052], [-3.716, -2.145, 9.327], [-11.148, -2.145, 9.327], [-3.716, 2.145, 9.327], [-7.432, -4.291, 9.327], [-5.61, 0.021, 10.592], [-13.017, -0.031, 10.556], [-4.614, 4.814, 10.537], [-8.375, -1.584, 10.631], [-0.896, 1.563, 10.488], [-8.381, 1.637, 10.574], [-2.881, -0.006, 10.546], [-10.365, 0.02, 10.657], [-5.988, 2.55, 10.686], [-9.7, -3.933, 10.546], [-2.227, 3.852, 10.644], [-5.995, -2.494, 10.697], [-3.762, 1.969, 11.893], [-11.262, 2.229, 11.887], [-3.751, -1.963, 11.895], [-11.046, -2.167, 11.881], [-1.777, -0.02, 13.21], [-9.287, 0.055, 13.245], [-6.555, 1.648, 13.267], [-10.193, -4.813, 13.151], [-2.811, 4.846, 13.073], [-6.547, -1.563, 13.372], [-4.585, 0.078, 13.843], [-11.974, -0.049, 13.097], [-5.154, 3.888, 13.024], [-8.945, -2.491, 13.663], [-1.408, 2.48, 12.907], [-8.923, 2.598, 13.044], [-7.333, 4.223, 14.273], [-11.407, -2.211, 14.341], [-3.491, 2.339, 14.266], [-11.12, 2.042, 14.243], [-8.761, 5.153, 16.226], [-6.702, 3.347, 16.362], [-8.509, 8.049, 16.267], [-10.963, 3.813, 16.152], [-8.893, 2.157, 15.728], [-10.716, 6.821, 15.864], [-13.253, 2.584, 16.044], [-11.239, 0.682, 16.183], [-12.897, 5.504, 15.97], [-15.526, 1.429, 15.791], [-13.545, -0.355, 15.547], [-15.191, 4.37, 16.562], [-6.515, 6.449, 15.98], [-15.729, -1.691, 15.768], [-17.418, 3.172, 16.295], [-8.623, 6.649, 18.454], [-6.619, 4.967, 18.45], [-4.629, 3.258, 18.475], [-10.853, 5.362, 18.372], [-8.867, 3.618, 18.437], [-6.891, 1.912, 18.436], [-13.034, 4.073, 18.459], [-11.082, 2.347, 18.374], [-9.075, 0.646, 18.312], [-15.295, 2.745, 18.489], [-13.359, 1.066, 18.333], [-11.314, -0.589, 18.53], [-17.525, 1.497, 18.427], [-15.549, -0.191, 18.208], [-13.611, -1.861, 18.439], [-8.734, 5.154, 20.737], [-6.753, 3.438, 20.737], [-8.487, 8.158, 20.737], [-10.964, 3.867, 20.737], [-8.982, 2.151, 20.737], [-10.716, 6.87, 20.737], [-13.194, 2.58, 20.737], [-11.212, 0.863, 20.737], [-12.946, 5.583, 20.737], [-15.423, 1.292, 20.737], [-13.441, -0.424, 20.737], [-15.175, 4.296, 20.737], [-6.505, 6.441, 20.737], [-15.671, -1.711, 20.737], [-17.405, 3.009, 20.737], [-8.611, 6.656, 22.96], [-6.629, 4.94, 22.96], [-4.647, 3.223, 22.96], [-10.84, 5.369, 22.96], [-8.858, 3.652, 22.96], [-6.876, 1.936, 22.96], [-13.07, 4.081, 22.96], [-11.088, 2.365, 22.96], [-9.106, 0.649, 22.96], [-15.299, 2.794, 22.96], [-13.317, 1.078, 22.96], [-11.336, -0.638, 22.96], [-17.529, 1.507, 22.96], [-15.547, -0.209, 22.96], [-13.565, -1.926, 22.96]]}, "notes_on_the_results": {"known_limit": "The work to part is the strained film's, while the metal's surface energy is the unstrained one. The contact angle, the cap on the work of adhesion and any interface energy therefore mix the two, and may be biased where the strain changes the film's area by over 5%, as it does in this cell. The size of that bias wasn't calculated. "}, "run_times": ["search of a film's placings with PET-MAD (124 atoms): 112 s on 16 vCPUs (AMD EPYC).", "r²SCAN+rVV10 relaxation of a slab, 5 runs (60 to 124 atoms): 48 to 690 s each on 16 vCPUs (AMD EPYC, Intel Xeon)."]}